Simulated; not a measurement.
{"formula": "Cs3Fe2F9", "space_group": "P6_3/mmc", "property": "band gap and magnetic moments under pressure", "method": {"name": "r²SCAN+U (U = 2.5 eV on Fe), from cells of slightly less and more volume with the shape and atoms relaxed, at 0 K", "program": "dft", "known_error": "In our tests of r²SCAN on nine mostly stiff crystals without moments, the gap's dE/d ln V was on average 1.0 eV from the measured one and its dE/dP 7 meV per GPa, though a soft crystal's error per GPa can be many times that, and those tests say nothing of a magnet's slopes."}, "notes": ["The remaining notes are on the crystal's structure and ground state.", "The crystal's relaxation began in space group P-62c with 28 atoms in the primitive cell, and ended within 0.03 Å of the higher symmetry of space group P6_3/mmc.", "In our tests on five chlorides and bromides, the gap in r²SCAN with a U was up to 1.5 eV too narrow. We have tested no fluoride, whose gap may be several eV too narrow.", "r²SCAN+U can choose the wrong magnetic order, or give one to a crystal that really has none."], "caution": "Some of these results are doubtful; see the notes after them.", "values": {"gap_slope_with_pressure_meV_per_GPa": -11.3, "gap_slope_with_log_volume_eV": 0.27, "least_direct_gap_slope_with_log_volume_eV": 0.27, "log_moment_slope_with_log_volume": 0.0, "hydrostatic_bulk_modulus_GPa": 24.0}, "structure": {"cell": {"a": 6.34, "c": 14.755}, "sites": [["Cs", "2c", "1/3", "2/3", 0.25], ["Cs", "4f", "1/3", "2/3", 0.5687], ["Fe", "4e", 0, 0, 0.1513], ["F", "6h", 0.867, 0.734, 0.25], ["F", "12k", 0.151, 0.302, 0.093]], "relaxed_in": "r²SCAN+U (U = 2.5 eV on Fe)", "starting_structure": "a calculated one from the Materials Project"}, "ground_state": {"method": "r²SCAN+U", "program": "dft", "energy_above_hull_meV_per_atom": 0, "band_gap_eV": 3.97, "magnetic_order": "antiferromagnetic", "kind_of_order_is_decided_in_this_method": false}, "notes_on_the_results": {"notes": ["With 2% less and more volume (steps of 0.02 in ln V), and the shape and atoms relaxed, in the same magnetic order, the pressure changes by +0.51 and −0.45 GPa, which is a bulk modulus of 24.0 GPa. Each 1% of volume changes a by 0.25% and c by 0.50%.", "The r²SCAN+U gap changes by −6 meV when squeezed and by +5 meV when stretched, so dE/d ln V is 0.27 eV and dE/dP is −11.3 meV per GPa.", "The gap stays direct, so the least direct gap has nearly the same slope.", "The integral of the spin density's size, which is 0.72 μB per atom, changes by 0.00% when squeezed and by 0.00% when stretched, so d ln m/d ln V is 0.00.", "A slope of under 1 eV in the volume is within the method's error, so even its sign is unsure.", "The remaining notes are on the crystal's structure and ground state.", "The magnetic order is undecided, since the lowest states are too close to rank with confidence."]}, "run_times": {"this_property": ["r²SCAN+U relaxation in a fixed cell, 5 runs (28 atoms, 108 k-points, spin-polarised): from 17 s (1 step) to 80 s (5 steps) on 16 vCPUs, summing to 3.2 min.", "r²SCAN+U single point with band energies, 3 runs (28 atoms, 108 k-points, bands at 21 k-points, spin-polarised): 18 to 46 s each on 16 vCPUs, summing to 83 s.", "Together these used 73 vCPU-minutes."]}}